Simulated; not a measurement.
{"formula": "CaBiSbO6", "space_group": "P-31c", "property": "Seebeck coefficient against doping and temperature", "of": {"carriers": "electrons"}, "method": {"name": "Boltzmann equation at a constant relaxation time, on HSE06's bands with spin–orbit coupling, as our own script fitted them to its levels and r²SCAN's", "program": "The DFT code and BoltzTraP2 26.3.1", "known_error": "In our only tests with gaps over 1 eV in r²SCAN, on three oxides and TiCoSb, whose gaps reach 2.2 eV, it fell short of all 14 measured coefficients, typically by a third."}, "notes": ["BoltzTraP2 interpolated the bands from 41 k-points that symmetry leaves distinct, and misses further points near the edges by about 5 meV.", "Each mass is that of one parabolic band with as many electrons and the same conductivity or Seebeck coefficient.", "The values without an axis are for grains of all orientations side by side.", "While one sign of carrier conducts, the coefficient depends on how the relaxation time changes with energy, and not on its length. The second set of values has scattering in proportion to the density of states, which in doped crystals missed measurements by more, nearly always falling short, and sometimes had the wrong sign.", "The highest power factor is sought among the dopings of 10¹⁷ to 10²¹ per cm³ that give the coefficient the carriers' own sign, and leave the Fermi level within 0.5 eV of the gap.", "Doping only moves the Fermi level in the static crystal's bands, which is crude at 10²¹ per cm³. Phonon drag and polarons are left out, and whether the crystal can be so doped or so heated isn't calculated.", "The remaining notes are on the crystal's structure and ground state.", "The gap in r²SCAN is typically 20 to 30% too narrow, by our tests."], "caution": "Some of these results are doubtful; see the notes after them.", "structure": {"cell": {"a": 5.399, "c": 10.014}, "sites": [["Ca", "2b", 0, 0, 0], ["Bi", "2c", "1/3", "2/3", 0.25], ["Sb", "2d", "2/3", "1/3", 0.25], ["O", "12i", 0.0154, 0.3719, 0.6386]], "relaxed_in": "r²SCAN", "starting_structure": "a calculated one from the Alexandria database"}, "values": {"net_doping_per_cm3": [1e+18, 1e+19, 1e+20, 1e+21], "seebeck_coefficient_microvolt_per_K": {"300 K": [-394, -205, -66, null], "600 K": [-487, -292, -123, null], "900 K": [-543, -347, -165, null]}, "seebeck_coefficient_with_scattering_by_density_of_states_microvolt_per_K": {"300 K": [-341, -158, -35, null], "600 K": [-431, -238, -77, null], "900 K": [-484, -288, -111, null]}, "seebeck_coefficient_by_axis_microvolt_per_K": {"a": {"300 K": [-394, -205, -67, null], "600 K": [-488, -293, -123, null], "900 K": [-544, -348, -166, null]}, "c": {"300 K": [-392, -203, -63, null], "600 K": [-485, -290, -122, null], "900 K": [-541, -344, -163, null]}}, "conductivity_over_relaxation_time_1e18_per_ohm_m_s": {"300 K": [0.06, 0.59, 5.3, null], "600 K": [0.056, 0.55, 5.1, null], "900 K": [0.052, 0.52, 4.8, null]}, "conductivity_over_relaxation_time_by_axis_1e18_per_ohm_m_s": {"a": {"300 K": [0.068, 0.67, 6.1, null], "600 K": [0.064, 0.63, 5.9, null], "900 K": [0.059, 0.59, 5.6, null]}, "c": {"300 K": [0.043, 0.43, 3.7, null], "600 K": [0.04, 0.39, 3.6, null], "900 K": [0.037, 0.36, 3.4, null]}}, "fermi_level_above_the_conduction_band_bottom_eV": {"300 K": [-0.05, 0.02, 0.15, null], "600 K": [-0.16, -0.04, 0.14, null], "900 K": [-0.3, -0.11, 0.11, null]}, "conductivity_mass_in_electron_masses": {"300 K": [0.47, 0.48, 0.53, null], "600 K": [0.51, 0.51, 0.55, null], "900 K": [0.54, 0.55, 0.58, null]}, "seebeck_mass_in_electron_masses": {"300 K": [0.46, 0.46, 0.48, null], "600 K": [0.48, 0.48, 0.5, null], "900 K": [0.49, 0.49, 0.51, null]}, "highest_power_factor_over_relaxation_time_1e10_W_per_m_K2_s": {"300 K": 2.8, "600 K": 7.7, "900 K": 14}, "doping_at_that_power_factor_per_cm3": {"300 K": 3e+19, "600 K": 9e+19, "900 K": 1e+20}, "seebeck_coefficient_at_that_power_factor_microvolt_per_K": {"300 K": -136, "600 K": -130, "900 K": -142}, "gap_of_these_bands_eV": 3.3}, "ground_state": {"method": "r²SCAN", "program": "dft", "energy_above_hull_meV_per_atom": 40, "magnetic_order": "none"}, "notes_on_the_results": {"notes": ["The bands are r²SCAN's, corrected by a fit to HSE06's own levels at 48 k-points. Near the edges the fit misses a point that is left out of it by about 11 meV, on average.", "The bands have a gap of 3.30 eV, against a gap of 2.24 eV in r²SCAN with spin–orbit coupling.", "Within 0.3 eV of their bottom, the conduction bands have minima at Γ (one valley). Near the valence band's top the fit misses one of HSE06's own levels by 41 meV.", "A null Seebeck coefficient at one doping is where the Fermi level would lie over 0.5 eV beyond the gap, which wasn't calculated."]}, "run_times": {"this_property": ["r²SCAN+SOC single point with band energies, 4 runs (18 atoms, 48 k-points): from 6 s (bands at 6 k-points) to 41 s (bands at 66 k-points) on 16 vCPUs, summing to 70 s.", "Gaussian-process model of a hybrid's correction to the bands, 4 runs: 1 to 2 s each on 4 vCPUs (AMD EPYC), summing to 6 s.", "HSE06+SOC single point with band energies, 4 runs (18 atoms, 18 k-points, light settings): from 3.6 min to 5.0 min (both of those: bands at 9 k-points) on 16 vCPUs (Intel Xeon), summing to 18 min.", "BoltzTraP2, band interpolation and Boltzmann transport (18 atoms, 20 bands, 41 irreducible k-points): 7 s on 4 vCPUs (AMD EPYC).", "BoltzTraP2, band interpolation and search for valleys (18 atoms, 20 bands, 41 irreducible k-points): 3 s on 4 vCPUs (AMD EPYC).", "Together these used 5.0 vCPU-hours."]}}